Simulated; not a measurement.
{"formula": "CaLu2O4", "space_group": "Cmcm", "property": "refractive index and optical absorption", "method": {"name": "r²SCAN by independent particles, moved to HSE06's gap, without excitons, local fields, phonons or spin–orbit coupling", "program": "dft", "known_error": "In our tests on 54 crystals with direct gaps over 1.2 eV, it missed the refractive index measured below the gap by 3% on average, while Abbe numbers were about a quarter too high, and absorption near the edge was often only half the measured."}, "notes": ["r²SCAN puts lutetium's filled 4f level too high, so it may form the valence top here or mix into it, where a real crystal's doesn't.", "Coordinates of k are in the reciprocal axes of the conventional cell.", "The remaining notes are on the crystal's structure and ground state.", "The gap in r²SCAN is typically 20 to 30% too narrow, by our tests."], "values": {"refractive_index_at_long_wavelengths": 1.94, "electronic_permittivity": 3.75, "refractive_index_at_589_nm": 1.97, "refractive_index_at_589_nm_by_polarisation": {"along a": 2.0, "along b": 1.98, "along c": 1.92}, "birefringence_at_long_wavelengths": 0.067, "birefringence_at_589_nm": 0.074, "abbe_number": 46, "onset_of_direct_absorption_at_1_per_μm_eV": 5.31, "onset_above_band_gap_eV": 0.56, "onset_of_direct_absorption_at_10_per_μm_eV": 5.8, "direct_absorption_at_589_nm_per_μm": 0, "efficiency_of_an_ideal_solar_cell_0.5_μm_thick_by_direct_absorption_percent": 0.0}, "structure": {"cell": {"a": 3.231, "b": 10.742, "c": 10.746}, "sites": [["Ca", "4c", 0, 0.1129, 0.25], ["Lu", "8f", 0, 0.3675, 0.074], ["O", "4a", 0, 0, 0], ["O", "4c", 0, 0.4622, 0.25], ["O", "8f", 0, 0.267, 0.6127]], "relaxed_in": "r²SCAN", "starting_structure": "a guess, made by putting other elements into a known structure and scaling its cell"}, "ground_state": {"method": "r²SCAN", "program": "dft", "energy_above_hull_meV_per_atom": 44, "magnetic_order": "none"}, "notes_on_the_results": {"notes": ["Every transition is moved up by 1.27 eV, which makes the least direct gap 4.97 eV, as in HSE06. The band gap in HSE06 is 4.76 eV, and without phonons nothing is absorbed between the two.", "The transition across r²SCAN's least direct gap, at a point near k = (0, 0.89, 0), is forbidden or nearly so: its Kane energy 2|p|²/m is under 0.01 eV. The first transition at that point whose mean Kane energy is 1 eV or more lies 0.53 eV higher.", "Direct absorption that is under 1 per μm, but can still matter in a thick piece, begins at the least direct gap of 4.97 eV.", "Some polarisation reaches 1 per μm at 5.28 eV, and at 5.38 eV all of them do, a spread of 0.11 eV. By axis, it is first reached at 5.38 eV along a, 5.28 eV along b and 5.38 eV along c.", "Up to 12 eV, the mean ε₂, smoothed, has a peak of 5.0 at 9.6 eV.", "The onsets share the error of HSE06's gap. In our tests on crystals other than halides to which it gave 4 to 6 eV, HSE06 missed 14 measured band gaps by 0.4 eV on average, nearly always too narrow, and 28 edges of absorption by as much, either way.", "The remaining notes are on the crystal's structure and ground state.", "Another structure of this formula, a measured one (COD 2002246) in space group Pnma, lies 12 meV per atom below the crystal."]}, "run_times": {"this_property": ["HSE06 single point with band energies (14 atoms, 24 k-points, bands at 3 k-points): 20 s on 16 vCPUs (AMD EPYC).", "r²SCAN single point with independent-particle optics, 2 runs (14 atoms, 96 k-points): 25 s (1 k-point for the optics, 55 empty bands) and 5.7 min (72 empty bands) on 4 vCPUs (AMD EPYC).", "Together these used 30 vCPU-minutes."]}}